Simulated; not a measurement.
{"formula": "Ca3Ni6PtC2", "space_group": "R-3m", "property": "electric field gradients and quadrupole couplings", "method": {"name": "r²SCAN", "program": "our DFT code", "known_error": "These runs use's own PAW data, which differ from the ground state's."}, "notes": ["The gradients are for atoms at rest. Vzz is the tensor's principal value of largest size. A coupling is the size of eQVzz/h, for the isotope's tabulated quadrupole moment Q (Stone, IAEA, INDC(NDS)-0833, 2021). A site's number counts its element's sites in the structure's order.", "Spin–orbit coupling is left out, which can move the gradients at and beside Pt. In our tests it moved some heavy elements' by next to nothing, and Bi's in Bi₂Se₃ by over half.", "We haven't compared a gradient at Pt with measurement, so the known error doesn't cover it."], "caution": "Some of these results are doubtful; see the notes after them.", "values": {"sites": {"Ca1": {"Vzz_1e21_V_per_m2": 4.5, "asymmetry": 0.0, "isotope": "43Ca", "quadrupole_coupling_size_MHz": 4.44, "highest_NQR_line_MHz": 0.95}, "Ca2": {"Vzz_1e21_V_per_m2": 0.16, "asymmetry": 0.0, "isotope": "43Ca", "quadrupole_coupling_size_MHz": 0.156, "highest_NQR_line_MHz": 0.033}, "Ni": {"Vzz_1e21_V_per_m2": -2.45, "asymmetry": 0.0, "isotope": "61Ni", "quadrupole_coupling_size_MHz": 9.6, "highest_NQR_line_MHz": 4.8}, "Pt": {"Vzz_1e21_V_per_m2": -33.2, "asymmetry": 0.0, "Vzz_axis": "along c"}, "C": {"Vzz_1e21_V_per_m2": 0.28, "asymmetry": 0.0}}}, "structure": {"cell": {"a": 5.141, "c": 21.063}, "sites": [["Ca", "3a", 0, 0, 0], ["Ca", "6c", 0, 0, 0.146], ["Ni", "18h", 0.1642, 0.8358, 0.3928], ["Pt", "3b", 0, 0, 0.5], ["C", "6c", 0, 0, 0.3306]], "relaxed_in": "r²SCAN", "starting_structure": "a guess, made by putting other elements into another crystal's structure, and relaxing or resizing it with learned potentials"}, "ground_state": {"method": "r²SCAN", "program": "our DFT code", "energy_above_hull_meV_per_atom": 0, "magnetic_order": "none"}, "notes_on_the_results": {"notes": ["By Löwdin's projections in our DFT code, Pt's d orbitals hold 9.09 electrons, and dxy + dx²−y² − (dxz + dyz)/2 − dz² is +0.12, with z along the axis of Vzz. These counts move charge from anions to cations, so they compare only between sites with like neighbours, and to about 0.03 electron. A positive imbalance makes Vzz more positive, but uneven p orbitals, which aren't counted, often outweigh it.", "The gradient at Pt is what is left of large parts that cancel.", "The gradient at Ni is less sure than the known error says. In our repeats of gradients over 0.3 × 10²¹ V/m² that passed our other checks, our DFT code's and VASP's sizes differed by over a quarter at 17 of 48 sites of Ni, against 4% of the sites of most other elements.", "At Ca1, Ca2, Ni and C, a coarser mesh of k-points may change the gradient by up to a quarter, or by 0.04 × 10²¹ V/m² where it is small."]}, "run_times": {"this_property": ["Our DFT code, r²SCAN single point with electric field gradients (12 atoms, 1,323 k-points): 64 s on 4 vCPUs (Intel Xeon).", "Our DFT code, r²SCAN single point with electric field gradients on a coarser k-mesh as a check (12 atoms, 675 k-points): 87 s on 4 vCPUs (Intel Xeon).", "Our DFT code, r²SCAN single point (12 atoms, 675 k-points): 34 s on 4 vCPUs (AMD EPYC).", "Together these used 12 vCPU-minutes."]}}